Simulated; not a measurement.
{"formula": "LuCoSn", "space_group": "Pnma", "property": "magnetic ordering temperature, exchange couplings and magnons", "method": {"name": "r²SCAN linear response, with a classical Monte Carlo", "program": "The DFT code and UppASD 6.0.2"}, "notes": ["The spins are turned slightly, with all the electrons free to relax, and the energy is mapped on E = −Σ J e·e over pairs of unit vectors, so a positive J favours parallel spins.", "The model leaves out anisotropy, which can hold a collinear order against a small gain.", "The Curie–Weiss temperature is much rougher than an ordering temperature, and can have the wrong sign where couplings compete.", "A coupling's neighbours are the number of such pairs that an atom of its first site has, on average.", "The values leave out spin–orbit coupling.", "The remaining notes are on the crystal's structure and ground state.", "r²SCAN puts the magnetic metals Cr, Fe and Co too low in energy beside many of their compounds, so one that has been made can seem unstable, most of all where that element is among its competing phases.", "A non-collinear magnetic order, of which none was calculated, may be lower.", "r²SCAN can give a metal moments that are too large, or that the real one lacks, and can choose the wrong order."], "caution": "Some of these results are doubtful; see the notes after them.", "structure": {"cell": {"a": 7.114, "b": 4.528, "c": 7.39}, "sites": [["Lu", "4c", 0.0216, 0.25, 0.2153], ["Co", "4c", 0.341, 0.25, 0.9352], ["Sn", "4c", 0.2137, 0.25, 0.6023]], "relaxed_in": "r²SCAN", "starting_structure": "a calculated one from the Materials Project"}, "values": {"neel_temperature_K": null, "mean_field_temperature_K": null, "curie_weiss_temperature_K": -105, "model_keeps_the_order": false, "magnon_bandwidth_meV": null, "mean_spins_with_what_they_induce_μB": {"Co": 1.25}, "chief_couplings": [{"pair": "Co–Co", "distance_Å": 3.34, "neighbours": 2, "spins": "parallel", "J_meV": 30.7}, {"pair": "Co–Co", "distance_Å": 4.49, "neighbours": 2, "spins": "opposed", "J_meV": -3.4}, {"pair": "Co–Co", "distance_Å": 4.52, "neighbours": 2, "spins": "parallel", "J_meV": -17.2}, {"pair": "Co–Co", "distance_Å": 4.52, "neighbours": 4, "spins": "opposed", "J_meV": -9.6}, {"pair": "Co–Co", "distance_Å": 5.44, "neighbours": 2, "spins": "parallel", "J_meV": 2.3}, {"pair": "Co–Co", "distance_Å": 5.86, "neighbours": 2, "spins": "opposed", "J_meV": -0.9}, {"pair": "Co–Co", "distance_Å": 6.38, "neighbours": 4, "spins": "opposed", "J_meV": -1.4}]}, "measured": ["Measured: Curie-Weiss temperature 31 K (TiNiSi type)."], "ground_state": {"method": "r²SCAN", "program": "dft", "energy_above_hull_meV_per_atom": 5, "magnetic_order": "antiferromagnetic"}, "notes_on_the_results": {"notes": ["In this calculation it is a metal.", "All of one atom's couplings add up to: Co +90.9 meV. In such a sum each counts as positive where it favours this order. The model fades them out between 12 and 24 Å, and each sum is of the faded ones, though the chief couplings are given whole. In the model, parallel spins lie 59 meV per spin above this order, with the structure held.", "Cooled in UppASD, the model ends in a spiral or canted state, 0.60 meV per spin below this order. That gain is 1.3% of the cooled state's energy. In that state the Co–Co pairs at 3.34 Å that are parallel in this order have a mean cosine of +0.89, and the Co–Co pairs at 4.52 Å that are parallel in this order have a mean cosine of +0.57.", "In a classical Monte Carlo (UppASD) the cooled state orders at 210 K, against 356 K in mean field. Since that state isn't the collinear order that was calculated, neither of its temperatures is given as a value. Couplings from small turns may not hold so far from the calculated order, so they suggest only that turning some spins would lower it.", "The response is on a k-mesh of 432 points, with a smearing of 0.1 eV.", "A metal's distant couplings converge slowly. In our test on 142 metals of up to 16 atoms, by the force theorem, a k-mesh 1.5 times as fine, with the couplings faded out by 36 Å, changed the mean-field temperature by a median 1%. It changed those stiffnesses and magnon speeds that we would give as values by a median 3%, and one in ten by over 14%, and it reversed the order's stability against small turns in 9 of the metals."]}, "run_times": {"this_property": ["r²SCAN single point (12 atoms, 60 k-points, spin-polarised, light settings): 20 s on 4 vCPUs (AMD EPYC).", "r²SCAN single point with exchange couplings (12 atoms, 432 k-points, spin-polarised): 21 min on 16 vCPUs (Intel Xeon).", "UppASD, classical Heisenberg Monte Carlo temperature scan with the model's ground state (4 spins and 1,956 couplings per cell, supercells of some thousands of spins): 17 min on 2 vCPUs (AMD EPYC).", "Together these used 6.1 vCPU-hours."]}}